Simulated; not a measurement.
{"fragment": "CH3N(C)CH2CCH", "formula": "C5H6N", "face": "Ni(111)", "about": "Part of a network of reactions for the thermal atomic layer deposition of Ni on itself. The slab was cut from the crystal at rev-vdW-DF2's lattice (a = 3.497 Å), and is 6.1 Å thick, with its lowest 50% of atoms held. It's a magnet in rev-vdW-DF2, with up to 0.7 μB on an atom, and the learned potentials that proposed its structures take no spin. In rev-vdW-DF2's tests of this slab with Cl, CO and an adatom, a finer k-mesh than the energies' moved an energy of adsorption by up to 0.01 eV (0.8%), a wider cell (where the site was the same) by 0.007 eV (0.4%), and more held layers by 0.01 eV (0.6%), where the percentages are of those energies' mean size. r²SCAN+rVV10 makes the clean slab a stronger magnet than rev-vdW-DF2 does (0.81 μB an atom against 0.65), and can stand apart on it: counted from CH₄ and H₂, it puts a C atom 0.48 eV higher, against at most 0.13 on the pure metals without spin.", "method": "Plane-wave PAW DFT. rev-vdW-DF2 made the structures and vibrations, from starts that learned potentials proposed, and r²SCAN+rVV10, optB88-vdW and RPBE are single points on those structures. optB88-vdW is close kin to rev-vdW-DF2, so their agreement shows little, and RPBE has no dispersion, so it binds large fragments too weakly. A star marks what is adsorbed. Each fragment is alone in its cell on a clean face, where a film that grows is crowded and rough. Energies are electronic, with no zero-point energy unless they say so. The slab is Ni64, with its lowest 32 atoms held, in a cell of 0.85 nm² by 22.5 Å, with a dipole correction. Its k-mesh is 2×2 shifted for structures and 3×3 shifted for energies, which are extrapolated from a Gaussian smearing of 0.2 eV. Each energy had a search for lower electronic states. rev-vdW-DF2's also tested for a magnet, and the other methods have spin only where it found one. Free molecules and solids were relaxed in rev-vdW-DF2 too, in cells and meshes of their own, and each method has one cutoff for them and the slab. Atoms count as bonded within 1.22 times the sum of their covalent radii plus 0.1 Å, and hollows of different stacking aren't told apart. Wavenumbers are with the slab held still, so by the reduced mass the stretch of a bond to one of its atoms is too low, by up to about half where that atom is much the lighter.", "search": "The learned potential PET-MAD relaxed 112 starts, which were made by docking it at random sites. It then tried 96 changes to the lowest. Another learned potential relaxed 144 more starts. DFT relaxed 2 of the proposed structures.", "known_errors": ["Against 9 binding energies of H, O and small molecules on Ru, Rh and Ir, derived from measurements, the mean absolute error was 0.33 eV (29% of the mean size) in rev-vdW-DF2, 0.49 (43%) in r²SCAN+rVV10, 0.33 (29%) in optB88-vdW and 0.29 (25%) in RPBE. In rev-vdW-DF2, all of them were too strong. RPBE's error is mostly that of NH₃ and two alkanes, which it binds too weakly or not at all. In rev-vdW-DF2, 7 differences between them of over 0.2 eV (0.61 on average) were 25% off, and 100% had the right sign. So rev-vdW-DF2 missed our pass mark (0.2 eV and 25%, with differences under 50% off and 85% right in sign). Trends between faces are barely tested. No measured case had a halogen, a precursor or a large ligand, or was on Mo or a compound.", "A random 75 early fragments were searched again, about three times as hard and from another seed. In rev-vdW-DF2 that found a state over 0.1 eV lower (3% of a mean formation energy) in 6 of them, by at most 0.8 eV. The larger ones among them had had about 50 to 65 starts on PET-MAD, where later ones have 112."], "first_starts_that_became_something_else_on_PET-MAD": {"CH2CCH* + CH3NC*": 4, "cyclo[C(C)CH2N(CH3)C]* + H*": 1}, "formation_energy_eV": {"reaction": "5 CH4(g) + NH3(g) → CH3N(C)CH2CCH* + 8.5 H2(g)", "rev-vdW-DF2": 4.77, "r²SCAN+rVV10": 5.6, "optB88-vdW": 4.89, "RPBE": 6.98, "range": "2.21 eV, 40% of their mean size (0.83 eV without RPBE)", "signs": "agree"}, "in_rev-vdW-DF2": {"bonded": "C to 3 Ni (×3)", "bonds_to_the_slab_Å": {"C1–Ni(s)": [1.84, 1.88, 1.88], "C10–Ni(s)": [1.96, 2.05, 2.06], "C11–Ni(s)": [1.98, 2.0, 2.0]}, "own_bonds_Å": {"C1–N2": 1.34, "N2–C3": 1.45, "N2–C7": 1.47, "C7–C10": 1.52, "C10–C11": 1.4}, "bader_charge_e": -0.77, "bader_charges_e": {"C1": 0.12, "N2": -1.1, "C3": 0.34, "C7": 0.35, "C10": -0.31, "C11": -0.38}, "work_function_eV": {"clean": 5.33, "with_it": 3.83}, "d_band_centre_of_the_bonded_atoms_when_clean_eV": -1.46, "moment_of_the_cell_μB": {"clean": 41.45, "with_it": 38.65}, "largest_move_of_a_slab_atom_Å": 0.15, "wavenumbers_cm-1": "58 113 131 155 220 271 303 347 349 399 420 479 547 666 764 890 895 908 1032 1076 1087 1173 1180 1221 1284 1370 1393 1425 1427 1485 2881 2912 2921 2939 2971 3045", "poses_and_their_eV_above_it_on_the_structures_mesh": [["C to 3 Ni (×3)", 0.0], ["C to 3 Ni (×3)", 0.06]], "structure_Å": "C1 0.00 0.00 1.23; N2 -0.01 0.41 2.50; C3 -0.03 -0.50 3.64; H4 0.85 -0.33 4.28; H5 -0.94 -0.34 4.23; H6 -0.01 -1.52 3.26; C7 -0.02 1.86 2.75; H8 0.87 2.12 3.35; H9 -0.92 2.12 3.34; C10 -0.01 2.66 1.45; C11 0.00 4.06 1.43; H12 0.00 4.66 2.35; Ni(s) -1.23 -0.86 0.10; Ni(s) 1.23 -0.86 0.10; Ni(s) 0.00 1.36 -0.01; Ni(s) -1.35 3.42 0.10; Ni(s) 1.35 3.42 0.10; Ni(s) 0.00 5.52 0.09"}, "run_times": ["a search for a fragment's poses with the learned potential PET-MAD (76 atoms): 766 s on 16 vCPUs (Intel Xeon).", "relaxations with a learned potential, and not DFT (76 atoms): 23 s on one shared H100.", "rev-vdW-DF2 relaxation of a slab, 3 runs (64 to 76 atoms): 78 to 567 s each on 16 vCPUs (AMD EPYC, Intel Xeon).", "rev-vdW-DF2 single point on a slab, with a search for lower electronic states, 3 runs (64 to 76 atoms): 145 to 168 s each on 16 vCPUs (AMD EPYC, Intel Xeon).", "r²SCAN+rVV10 single point on a slab, with a search for lower electronic states, 2 runs (64 to 76 atoms): 550 to 1,042 s each on 16 vCPUs (Intel Xeon).", "optB88-vdW single point on a slab, with a search for lower electronic states, 2 runs (64 to 76 atoms): 158 to 261 s each on 16 vCPUs (AMD EPYC).", "RPBE single point on a slab, with a search for lower electronic states, 2 runs (64 to 76 atoms): 316 to 527 s each on 16 vCPUs (Intel Xeon).", "rev-vdW-DF2 force constants of an adsorbate by finite differences in the DFT code, 2 runs (76 atoms): 597 to 1,046 s each on 16 vCPUs (AMD EPYC, Intel Xeon)."]}